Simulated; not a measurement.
{"formula": "SrCaO2", "space_group": "R-3m", "property": "Seebeck coefficient against doping and temperature", "of": {"carriers": "holes"}, "method": {"name": "Boltzmann equation at a constant relaxation time, on r²SCAN's bands with spin–orbit coupling", "program": "The DFT code and BoltzTraP2 26.3.1"}, "notes": ["BoltzTraP2 interpolated the bands from 222 k-points that symmetry leaves distinct, and misses further points near the edges by about 2 meV.", "Each mass is that of one parabolic band with as many holes and the same conductivity or Seebeck coefficient.", "The values without an axis are for grains of all orientations side by side.", "While one sign of carrier conducts, the coefficient depends on how the relaxation time changes with energy, and not on its length. The second set of values has scattering in proportion to the density of states, which in doped crystals missed measurements by more, nearly always falling short, and sometimes had the wrong sign.", "Doping only moves the Fermi level in the static crystal's bands, which is crude at 10²¹ per cm³. Phonon drag and polarons are left out, and whether the crystal can be so doped or so heated isn't calculated.", "The remaining notes are on the crystal's structure and ground state.", "The gap in r²SCAN is typically 20 to 30% too narrow, by our tests."], "caution": "Some of these results are doubtful; see the notes after them.", "values": {"net_doping_per_cm3": [1e+18, 1e+19, 1e+20, 1e+21], "seebeck_coefficient_microvolt_per_K": {"300 K": [661, 464, 276, 124], "600 K": [793, 595, 399, 219], "900 K": [862, 664, 466, 275]}, "seebeck_coefficient_with_scattering_by_density_of_states_microvolt_per_K": {"300 K": [548, 353, 181, 65], "600 K": [682, 485, 291, 124], "900 K": [757, 558, 362, 178]}, "seebeck_coefficient_by_axis_microvolt_per_K": {"a": {"300 K": [664, 466, 277, 124], "600 K": [793, 595, 398, 218], "900 K": [861, 663, 465, 274]}, "c": {"300 K": [656, 459, 273, 123], "600 K": [793, 595, 399, 220], "900 K": [863, 665, 467, 276]}}, "conductivity_over_relaxation_time_1e18_per_ohm_m_s": {"300 K": [0.016, 0.16, 1.6, 17], "600 K": [0.016, 0.16, 1.6, 16], "900 K": [0.015, 0.15, 1.5, 14]}, "conductivity_over_relaxation_time_by_axis_1e18_per_ohm_m_s": {"a": {"300 K": [0.016, 0.16, 1.6, 17], "600 K": [0.016, 0.16, 1.6, 16], "900 K": [0.015, 0.15, 1.5, 14]}, "c": {"300 K": [0.017, 0.16, 1.6, 16], "600 K": [0.016, 0.16, 1.6, 16], "900 K": [0.014, 0.14, 1.4, 14]}}, "fermi_level_below_the_valence_band_top_eV": {"300 K": [-0.12, -0.06, 0.01, 0.11], "600 K": [-0.31, -0.19, -0.07, 0.07], "900 K": [-0.54, -0.36, -0.18, 0.01]}, "conductivity_mass_in_electron_masses": {"300 K": [1.7, 1.7, 1.7, 1.7], "600 K": [1.8, 1.8, 1.8, 1.8], "900 K": [1.9, 1.9, 1.9, 2.0]}, "seebeck_mass_in_electron_masses": {"300 K": [3.7, 3.7, 3.9, 4.7], "600 K": [5.1, 5.1, 5.1, 5.6], "900 K": [5.8, 5.8, 5.8, 6.0]}, "highest_power_factor_over_relaxation_time_1e10_W_per_m_K2_s": {"300 K": 25, "600 K": 76, "900 K": 110}, "doping_at_that_power_factor_per_cm3": {"300 K": 1e+21, "600 K": 1e+21, "900 K": 1e+21}, "seebeck_coefficient_at_that_power_factor_microvolt_per_K": {"300 K": 124, "600 K": 219, "900 K": 275}, "gap_of_these_bands_eV": 3.89}, "structure": {"cell": {"a": 3.517, "c": 17.289}, "sites": [["Sr", "3a", 0, 0, 0], ["Ca", "3b", 0, 0, 0.5], ["O", "6c", 0, 0, 0.2452]], "relaxed_in": "r²SCAN", "starting_structure": "a calculated one from the Alexandria database"}, "ground_state": {"method": "r²SCAN", "program": "dft", "energy_above_hull_meV_per_atom": 28, "magnetic_order": "none"}, "notes_on_the_results": {"notes": ["The bands have a gap of 3.89 eV, against a gap of 3.90 eV without spin–orbit coupling.", "Within 0.3 eV of their top, the valence bands have maxima at Γ (one valley), at Γ (one valley, 0.02 eV lower) and at Γ (one valley, 0.06 eV lower).", "The highest power factor is sought among the dopings of 10¹⁷ to 10²¹ per cm³ that give the coefficient the carriers' own sign, and leave the Fermi level within 0.5 eV of the gap. At 300, 600 and 900 K it is still rising at one of those limits.", "The remaining notes are on the crystal's structure and ground state.", "Learned potentials relaxed some other structures of this formula and put them higher, and DFT didn't calculate them, so one may still be lower."], "on_the_method": {"known_error": "In our only tests with gaps over 1 eV in r²SCAN, on three oxides and TiCoSb, whose gaps reach 2.2 eV, it fell short of all 14 measured coefficients, typically by a third."}}, "run_times": {"this_property": ["r²SCAN+SOC single point with band energies, 2 runs (4 atoms, 196 k-points): 12 s (bands at 88 k-points) and 15 s (bands at 33 k-points) on 4 vCPUs (AMD EPYC).", "r²SCAN+SOC single point with band energies (4 atoms, 196 k-points, bands at 141 k-points): 8 s on 16 vCPUs (AMD EPYC).", "BoltzTraP2, band interpolation and Boltzmann transport (4 atoms, 6 bands, 222 irreducible k-points): 7 s on 4 vCPUs (AMD EPYC).", "BoltzTraP2, band interpolation and search for valleys (4 atoms, 6 bands, 222 irreducible k-points): 4 s on 4 vCPUs (AMD EPYC).", "Together these used 4.7 vCPU-minutes."]}}